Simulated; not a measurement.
{"formula": "ZnMnWO6", "space_group": "P4_2nm", "property": "spontaneous polarisation and its reversal", "method": {"name": "r²SCAN+U (U = 1.7 eV on Mn and 3 eV on W), with a search for a non-polar structure from which the Berry phase could be followed, at 0 K", "program": "The DFT code, with our own scripts for that search", "known_error": "The error of these figures isn't known, since our tests against measurement counted no such run."}, "notes": ["Of four far references that were found, DFT was given only the one that a learned potential, PET-OMat, chose after relaxing each itself. No value here is the potential's.", "References were sought only in the cell of the crystal's magnetic order. An antipolar order that needs a larger cell wasn't tried, and could lie far lower, even below the crystal.", "The search can miss a real ferroelectric, as in our tests it did NaNO₂, which reverses by turning its groups.", "The values leave out spin–orbit coupling.", "The remaining notes are on the crystal's structure and ground state.", "In our tests on oxides, the gap in r²SCAN with a U missed measured ones by 0.5 eV on average, and was about as often too wide as too narrow.", "r²SCAN+U can choose the wrong magnetic order, or give one to a crystal that really has none."], "caution": "Some of these results are doubtful; see the notes after them.", "values": {"spontaneous_polarisation_μC_per_cm2": null, "switching_barrier_upper_bound_meV_per_atom": null, "polar_well_depth_upper_bound_meV_per_atom": null, "ideal_switching_field_upper_bound_MV_per_cm": null}, "structure": {"cell": {"a": 4.592, "c": 8.86}, "sites": [["Zn", "2a", 0, 0, 0], ["Mn", "2a", 0, 0, 0.3295], ["W", "2a", 0, 0, 0.6675], ["O", "4c", 0.1846, 0.1846, 0.4955], ["O", "4c", 0.2036, 0.2036, 0.1749], ["O", "4c", 0.2096, 0.2096, 0.8156]], "relaxed_in": "r²SCAN+U (U = 1.7 eV on Mn and 3 eV on W)", "starting_structure": "a calculated one from the Alexandria database"}, "ground_state": {"method": "r²SCAN+U", "program": "dft", "energy_above_hull_meV_per_atom": 59, "magnetic_order": "antiferromagnetic"}, "notes_on_the_results": {"notes": ["This run failed a check, so its figures are only in these notes, as calculated, and aren't given as values. The non-polar structure that was found is so distant that, without a firm path to it, it says little of the polar well.", "No polarisation or barrier is given. The reference is a non-polar structure halfway to the reversed crystal, but the moments change on the way to it. Each atom is taken straight to a nearby place of its kind in the reversed copy, so routes on which a group turns far, and most on which layers slide, aren't tried.", "Relaxed with its symmetry held, the reference has space group P-1, and came out 234 meV per atom above the crystal.", "With its own axes and origin, it has a = 4.892 Å, b = 5.602 Å, c = 7.791 Å, alpha = 87.64°, beta = 87.68° and gamma = 88.53°, with Zn at 1a (0, 0, 0), Zn at 1h (0.5, 0.5, 0.5), Mn at 2i (0.1019, 0.304, 0.2463), W at 1b (0, 0, 0.5), W at 1e (0.5, 0.5, 0), O at 2i (0.0253, 0.0294, 0.7399), O at 2i (0.1549, 0.6834, 0.555), O at 2i (0.1828, 0.631, 0.9009), O at 2i (0.315, 0.203, 0.0493), O at 2i (0.3206, 0.1776, 0.4288) and O at 2i (0.337, 0.5656, 0.2253).", "The search found only far references, which take a large shear, or a shift of over 1.2 Å for some atom or 0.56 Å as a root mean square. A real crystal may well not switch by so long a route."]}, "run_times": {"this_property": ["The learned potential PET-OMat, screening of polarisation-switching paths (36 atoms, 4 paths): 51 s on 4 vCPUs (AMD EPYC).", "r²SCAN+U relaxation, 2 runs (36 atoms, spin-polarised): 32 s (3×3×3 k-mesh, 2 steps) and 2.4 min (36 k-points, 23 steps) on 16 vCPUs.", "r²SCAN+U single point (36 atoms, 100 k-points, spin-polarised): 41 s on 16 vCPUs (AMD EPYC).", "r²SCAN+U single point with band energies, 3 runs (36 atoms, 100 k-points, spin-polarised): from 77 s (bands at 15 k-points) to 2.7 min (bands at 52 k-points) on 16 vCPUs, summing to 5.5 min.", "r²SCAN+U single point with Berry-phase polarisation, 11 runs (36 atoms, 4×4×4 k-mesh, spin-polarised): 18 to 98 s each on 16 vCPUs, summing to 12 min.", "Together these used 5.6 vCPU-hours."]}}